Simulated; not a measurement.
{"formula": "La4YSe5", "space_group": "I4/m", "property": "optical response and colour of a metal", "method": {"name": "r²SCAN+rVV10", "program": "dft", "known_error": "In our tests on 21 metals, its reflectance near 633 nm missed the measured one by 4 percentage points in the median, but by 19 to 28 in copper, TiN and AuAl₂, and in an earlier test by 38 in VN."}, "notes": ["The spectrum is that of independent particles, without local fields or spin–orbit coupling. The free electrons' damping isn't calculated, but taken as 0.1 eV. The transitions between bands are smeared by 0.1 eV, and their lifetimes, which would smooth peaks and dips, are left out.", "A reflectance is a flat surface's at normal incidence, and the colour is that of its mirror reflection in daylight. They and ε are means over polarisations. The film is free-standing and has that mean ε, and the sunlight is AM1.5G. The sphere is far smaller than the wavelength, and a value for a range is a mean over photon energy. The dip is the lowest clear local minimum from 390 to 750 nm, and its place is only rough.", "r²SCAN+rVV10 misplaces the f levels of La, so the transitions from or to them are unreliable.", "The lowest plasmon is taken as the first energy at which ε₁ rises through zero with an ε₂ under 2, or under 5 if that zero is sharp. The strongest peak of energy loss can lie far higher. Over 8 eV ε₁ often grazes zero, so the plasmon can be many eV wide, and another zero could have counted. Its energy hasn't been tested against measurement."], "structure": {"cell": {"a": 9.5, "c": 6.027}, "sites": [["La", "8h", 0.1962, 0.4047, 0], ["Y", "2a", 0, 0, 0], ["Se", "2b", 0, 0, 0.5], ["Se", "8h", 0.0996, 0.7125, 0]], "relaxed_in": "r²SCAN+rVV10", "starting_structure": "a calculated one from the Alexandria database"}, "values": {"unscreened_plasma_energy_of_free_electrons_eV": 4.9, "least_unscreened_plasma_energy_over_polarisations_eV": 4.84, "polarisation_of_plasmon_and_onset": "none, as they are those of the mean ε", "lowest_plasmon_eV": 11.54, "interband_onset_eV": null, "reflectance_percent": {"450 nm": 15, "550 nm": 28, "633 nm": 44, "650 nm": 51}, "permittivity_at_633_nm": {"ε1": -1.9, "ε2": 2.6}, "dip_in_reflectance": {"wavelength_nm": 400, "reflectance_percent": 8}, "interband_ε2": {"0.5 eV": 19, "0.75 eV": 6.5, "1 eV": 3.4, "1.25 eV": 2.6, "1.5 eV": 2.4, "2 eV": 2.3, "3 eV": 1.6, "5 eV": 7.0}, "plasmonic_quality_−ε1/ε2_at_633_nm": 0.74, "colour_CIELAB": {"L*": 61, "a*": 4, "b*": 23, "C*": 24}, "sunlight_absorbed_by_an_opaque_piece_percent": 41, "daylight_through_a_10_nm_film_percent": 71, "width_of_hyperbolic_range_eV": 0.0, "absorption_of_a_small_sphere_in_water_um2_per_um3": {"400 to 700 nm": 38, "700 to 1350 nm": 16}, "mean_interband_ε2_from_800_to_2500_nm": 5.3}, "ground_state": {"method": "r²SCAN+rVV10", "program": "dft", "energy_above_hull_meV_per_atom": 13, "magnetic_order": "none"}, "notes_on_the_results": {"notes": ["The free electrons' plasma energy is 4.90 eV (4.8 across c and 5.0 along c). The mean ε₁ first rises through zero at 2.54 eV, but with an ε₂ of 3.0 that is too damped to count as a plasmon. With such a loss a zero counts only if its width is under a fifth of its energy, and this one's width is more than that energy. The lowest zero that is sharp, or has little loss, is the plasmon at 11.54 eV.", "Up to 8 eV, the mean ε₂ of the transitions between bands has local peaks of 3.4 at 2.3 eV, 8.6 at 5.8 eV and 8.2 at 7.4 eV. It is already over 1 at 0.3 eV, the lowest energy that is looked at, so no onset is given. A clear window, in which it stays under 1 just above the plasmon, is looked for only where the plasmon lies under 5 eV.", "At 633 nm, depending on the polarisation, it reflects 45% across c and 43% along c, a contrast of 3 points by the unrounded values.", "Between 0.5 and 5 eV, a small sphere of it in water absorbs with its most prominent peak at 1.84 eV, where its cross-section for each volume is 75 μm² per μm³ and ε is −3.3 + 2.6i for the polarisation that absorbs most. The sphere's plasmon needs ε₁ near −3.5 and a small ε₂.", "From 2.17 eV to 2.27 eV, ε₁ is negative for one polarisation and positive for another, and that is the widest of several such stretches. But to count as hyperbolic it has to be larger in size than ε₂ in both, and no such range is 0.05 eV wide. Within that stretch it comes nearest at 2.20 eV, where ε is −0.39 + 3.4i across c and 0.07 + 3.6i along c."]}, "run_times": {"this_property": ["r²SCAN+rVV10 single point with independent-particle optics (10 atoms, 256 k-points, 128-point k-mesh for the optics, 198 bands, k·p interpolation between the k-points): 49 s on 16 vCPUs (AMD EPYC)."]}}